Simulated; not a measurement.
{"formula": "Na2LiLaCl6", "space_group": "R3", "property": "band gap", "method": {"name": "HSE06, without phonons or spin–orbit coupling, but for the values that name the coupling", "program": "dft"}, "notes": ["The change that spin–orbit coupling makes to the gap is from HSE06 made self-consistent with it.", "Coordinates of k are in the reciprocal axes of the conventional cell."], "values": {"band_gap_eV": 6.58, "gap_type": "indirect", "valence_top_at": "Γ", "conduction_bottom_at": "zone-boundary point k = (0, 0.5, 1)", "least_direct_gap_eV": 6.67, "least_direct_gap_at": "zone-boundary point k = (0, 0.5, 1)", "band_gap_with_spin_orbit_eV": 6.55, "least_direct_gap_with_spin_orbit_eV": 6.66}, "structure": {"cell": {"a": 6.888, "c": 18.47}, "sites": [["Na", "3a", 0, 0, 0], ["Na", "3a", 0, 0, 0.5012], ["Li", "3a", 0, 0, 0.2039], ["La", "3a", 0, 0, 0.7015], ["Cl", "9b", 0.0318, 0.3417, 0.27], ["Cl", "9b", 0.0407, 0.672, 0.7743]], "relaxed_in": "r²SCAN+rVV10", "starting_structure": "a calculated one from the Alexandria database"}, "ground_state": {"method": "r²SCAN+rVV10", "program": "dft", "energy_above_hull_meV_per_atom": 74, "band_gap_eV": 5.22, "magnetic_order": "none"}, "notes_on_the_results": {"on_the_method": {"known_error": "In our tests on 19 halides to which it gave over 6 eV, HSE06 was 2 eV narrower than the measured gap on average."}}, "run_times": {"this_property": ["HSE06 single point with band energies (10 atoms, 25 k-points, bands at 4 k-points): 23 s on 16 vCPUs (Intel Xeon).", "r²SCAN+SOC single point with band energies (10 atoms, 3×3×3 k-mesh, with a search for the band edges over many further k-points): 8 s on 16 vCPUs (Intel Xeon).", "HSE06+SOC single point with band energies (10 atoms, 25 k-points, bands at 2 k-points): 97 s on 16 vCPUs (Intel Xeon).", "r²SCAN single point, 2 runs (10 atoms): 12 s (50 k-points) and 24 s (196 k-points) on 4 vCPUs (Intel Xeon).", "r²SCAN single point with band energies, 2 runs (10 atoms, 50 k-points): 25 s (bands at 26 k-points) and 27 s (bands at 41 k-points) on 4 vCPUs (Intel Xeon).", "Together these used 40 vCPU-minutes."]}}